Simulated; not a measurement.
{"formula": "Sc2GeS4", "space_group": "Pnma", "property": "electronic permittivity and Born charges", "method": {"name": "HSE06 perturbation theory, with the ions held, on the structure from r²SCAN", "program": "dft", "known_error": "In our tests of HSE06 on 19 crystals without moments, the electronic permittivity was typically 2% from the measured one, and at worst 35% too low."}, "notes": ["The indices and the reflectance, at normal incidence, hold well below the gap and above the vibrations, and the polarisability is by Clausius and Mossotti's relation. A single permittivity is a mean over directions, and the single index and the reflectance follow from the mean electronic permittivity. The principal indices are listed lowest first, and the birefringence is their spread.", "Tensors have x along a and y in the plane of a and b, and a Born tensor is that of the atom at its site's listed position, with a row for each direction of the field. An element's sites are numbered in the structure's order.", "The structure's stability wasn't tested in HSE06.", "The remaining notes are on the crystal's structure and ground state.", "The gap in r²SCAN is typically 20 to 30% too narrow, by our tests."], "caution": "Some of these results are doubtful; see the notes after them.", "structure": {"cell": {"a": 11.869, "b": 3.719, "c": 13.451}, "sites": [["Sc", "4c", 0.0797, 0.25, 0.1195], ["Sc", "4c", 0.0823, 0.25, 0.5863], ["Ge", "4c", 0.3055, 0.25, 0.329], ["S", "4c", 0.0827, 0.25, 0.9255], ["S", "4c", 0.2884, 0.25, 0.6644], ["S", "4c", 0.3784, 0.25, 0.9667], ["S", "4c", 0.4631, 0.25, 0.2204]], "relaxed_in": "r²SCAN", "starting_structure": "a calculated one from the Alexandria database"}, "values": {"electronic_permittivity": 7.48, "refractive_index": 2.74, "principal_refractive_indices": [2.669, 2.714, 2.821], "birefringence": 0.152, "reflectance_below_the_gap": 0.216, "electronic_polarisability_Å3_per_formula_unit": 24.2, "electronic_permittivity_tensor": [[7.12, 0, 0], [0, 7.96, 0], [0, 0, 7.36]], "born_charges_e": [{"site": "Sc1", "mean": 3.93, "tensor": [[4.06, 0, 0.05], [0, 4.18, 0], [0.11, 0, 3.56]]}, {"site": "Sc2", "mean": 3.64, "tensor": [[3.06, 0, 0.84], [0, 4.08, 0], [0.58, 0, 3.79]]}, {"site": "Ge", "mean": 3.27, "tensor": [[3.17, 0, 0.35], [0, 3.56, 0], [0.04, 0, 3.09]]}, {"site": "S1", "mean": -2.99, "tensor": [[-2.38, 0, 0.3], [0, -3.78, 0], [0.72, 0, -2.81]]}, {"site": "S2", "mean": -2.94, "tensor": [[-3.48, 0, 0.78], [0, -3.38, 0], [0.53, 0, -1.97]]}, {"site": "S3", "mean": -2.56, "tensor": [[-2.36, 0, 0.05], [0, -2.87, 0], [0.23, 0, -2.45]]}, {"site": "S4", "mean": -2.36, "tensor": [[-2.08, 0, -0.17], [0, -1.79, 0], [0.06, 0, -3.21]]}]}, "ground_state": {"method": "r²SCAN", "program": "dft", "energy_above_hull_meV_per_atom": 78, "magnetic_order": "none"}, "notes_on_the_results": {"notes": ["Those differ slightly, which adds to the error of any difference between the runs, and can by itself fail a check.", "The field's k-mesh was a little too coarse. So HSE06's response is corrected by two thirds of the change that r²SCAN shows from that mesh to a converged one, since HSE06's electronic permittivity changed by about that share in our tests. Uncorrected, the mean electronic permittivity is 7.29.", "Where the gap without exact exchange is narrow or closed, as it is here, HSE06's electronic permittivity can be far off."]}, "run_times": {"this_property": ["HSE06 single point (28 atoms, 12 k-points): 41 s on 16 vCPUs (AMD EPYC).", "HSE06 DFPT permittivity and Born charges with their ground state (28 atoms, 12 k-points): 42 min on 32 vCPUs (Intel Xeon).", "r²SCAN DFPT permittivity and Born charges with their ground state (28 atoms, 12 k-points): 2.8 min on 16 vCPUs (AMD EPYC).", "r²SCAN DFPT permittivity and Born charges with their ground state (28 atoms, 40 k-points, further k-points of its own for the field's response): 2.2 min on 16 vCPUs (AMD EPYC).", "Together these used 24 vCPU-hours."]}}